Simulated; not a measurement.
{"formula": "NaGdTe4", "space_group": "P4/nbm", "property": "magnetic ground state among collinear orders", "method": {"name": "r²SCAN+rVV10", "program": "dft", "known_error": "On compounds whose moments are Gd's in our tests, it told rightly whether a magnet has a net moment or is an antiferromagnet in 74 of 88, and gave a net moment to 14 of the 68 antiferromagnets. Its competing phases and elements may have used any of our builds. Put on one zero, their energies agreed within 0.13 meV per atom in nine of ten, but about one magnetic run in fifty ended in another state."}, "notes": ["The moments are spins alone, and a site's is that within a sphere whose radius is about 0.4 of its atom's shortest bond.", "The values with spin–orbit coupling rest on a further run, with no atom moved and the spins started along c. All the others leave it out."], "caution": "Some of these results are doubtful; see the notes after them.", "structure": {"origin_choice": 2, "cell": {"a": 6.806, "c": 7.957}, "sites": [["Na", "2a", 0.25, 0.25, 0], ["Gd", "2b", 0.25, 0.25, 0.5], ["Te", "8m", 0.1049, 0.8951, 0.2639]], "relaxed_in": "r²SCAN+rVV10", "starting_structure": "a calculated one, made by putting other elements into a structure from the Materials Project or the Crystallography Open Database and relaxing it with the learned potential PET-OMat"}, "values": {"magnetic_order": "antiferromagnetic", "kind_of_order_is_decided_in_this_method": true, "net_moment_μB_per_formula_unit": 0.0, "site_moments_μB": {"Gd": [7.07, -7.07]}, "with_spin_orbit": {"sizes_of_spin_moments_μB": {"Gd": 7.04}}, "without_it_on_the_same_k_points": {"sizes_of_spin_moments_μB": {"Gd": 7.07}}, "list_of_orders": [{"order": "the ground state's order (spins opposed in half of the Gd–Gd pairs at 4.81 Å, all at 6.81 Å and none at 7.96 Å)", "energy_meV_per_magnetic_atom": -3.2}, {"order": "spins opposed in half of the Gd–Gd pairs at 4.81 Å, all at 6.81 Å and all at 7.96 Å", "energy_meV_per_magnetic_atom": -3.2}, {"order": "spins opposed in all of the Gd–Gd pairs at 4.81 Å, none at 6.81 Å and all at 7.96 Å", "energy_meV_per_magnetic_atom": -2.4}, {"order": "spins opposed in half of the Gd–Gd pairs at 4.81 Å, half at 6.81 Å and all at 7.96 Å", "energy_meV_per_magnetic_atom": -2.2}, {"order": "parallel spins", "energy_meV_per_magnetic_atom": 0}]}, "ground_state": {"method": "r²SCAN+rVV10", "program": "dft", "energy_above_hull_meV_per_atom": 17}, "notes_on_the_results": {"notes": ["By their coarse meshes of k-points, the list's energies can be several meV off.", "Spins are opposed in half of the Gd–Gd pairs at 4.81 Å. The spins form alternating (110) layers, 4.8 Å apart.", "This is the lowest state found from eight collinear starts. The list's distances and energies, per Gd, are from rougher runs with fewer k-points, on the structure relaxed from parallel spins. With the full k-points, and relaxed only where that promised a gain, this state lies 3.2 meV per Gd below parallel spins. Relaxing this order promised next to no gain, so its structure is the one to which the parallel start relaxed. The list leaves out further states, from −2.2 up.", "In r²SCAN+rVV10, a gap as narrow as this crystal's is often half the real one, or less."]}}